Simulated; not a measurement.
{"series": "Loss of X from NbX as a radical, in the gas", "what_changes": "the ligand X", "about": "These values are gathered from the members' own records, and the series may have further members that aren't given here. A pair of members is compared in the methods that have both. The methods disagree on it if two put it in opposite orders, each by more than any stated margin, and it's otherwise too close to tell if one is within that margin. Signs are counted likewise. A percentage is null where the mean size is within the margin. Agreement between methods doesn't show that they're right.", "quantities": [{"quantity": "the reaction's enthalpy at 298 K, in kJ/mol", "methods_and_checks": ["Single points, in Gaussian bases, on PBE0-D3(BJ) structures, with shared vibrational and spin–orbit terms. CCSD(T) is in a triple-zeta basis, with MP2's correction to quadruple zeta. A member may never have been made. The check that follows covers only the members that are marked as within it. On 30 measured transition metals' bond enthalpies (nearly all to F, Cl or methyl, and none of them to Zr or Hf), ωB97M-V is off by a mean of 18 kJ/mol (4.8%), and passes the marks that were set beforehand."], "members": [{"member": "NbF (X = F)", "note": "Nb has a degenerate ground state, whose spin–orbit lowering (about 8 kJ/mol to first order) is treated only roughly, and may be missed in part or wholly. Every method shares that error.", "ωB97M-V": 565.4, "PBE0-D3(BJ)": 547.7, "r²SCAN-D4": 561.2, "ωB97M(2)": 569.2, "CCSD(T)": 563.6}, {"member": "NbCl (X = Cl)", "note": "Nb has a degenerate ground state, whose spin–orbit lowering (about 8 kJ/mol to first order) is treated only roughly, and may be missed in part or wholly. Every method shares that error.", "ωB97M-V": 437.1, "PBE0-D3(BJ)": 429.8, "r²SCAN-D4": 434.5, "ωB97M(2)": 439.0, "CCSD(T)": 431.7}, {"member": "NbBr (X = Br)", "note": "Nb has a degenerate ground state, whose spin–orbit lowering (about 8 kJ/mol to first order) is treated only roughly, and may be missed in part or wholly. Every method shares that error.", "ωB97M-V": 365.7, "PBE0-D3(BJ)": 368.5, "r²SCAN-D4": 373.2, "ωB97M(2)": 379.1, "CCSD(T)": 374.7}, {"member": "NbI (X = I)", "note": "Nb has a degenerate ground state, whose spin–orbit lowering (about 8 kJ/mol to first order) is treated only roughly, and may be missed in part or wholly. Every method shares that error.", "ωB97M-V": 291.3, "PBE0-D3(BJ)": 298.1, "r²SCAN-D4": 297.6, "ωB97M(2)": 308.0, "CCSD(T)": 304.2}], "agreement": {"margin": 4.0, "all methods": {"on_each_member's_sign": {"agree": 4, "disagree": 0}, "on_each_pair's_order": {"agree": 6, "disagree": 0}}, "PBE0-D3(BJ) against ωB97M-V": {"on_each_member's_sign": {"agree": 4, "disagree": 0}, "on_each_pair's_order": {"agree": 6, "disagree": 0}, "mean_difference": -3.85, "mean_absolute_difference_as_percent_of_the_mean_size": 2.1, "mean_absolute_difference_in_changes_between_members_as_percent_of_their_mean_size": 9.4}, "r²SCAN-D4 against ωB97M-V": {"on_each_member's_sign": {"agree": 4, "disagree": 0}, "on_each_pair's_order": {"agree": 6, "disagree": 0}, "mean_difference": 1.75, "mean_absolute_difference_as_percent_of_the_mean_size": 1.2, "mean_absolute_difference_in_changes_between_members_as_percent_of_their_mean_size": 4.9}, "ωB97M(2) against ωB97M-V": {"on_each_member's_sign": {"agree": 4, "disagree": 0}, "on_each_pair's_order": {"agree": 6, "disagree": 0}, "mean_difference": 8.95, "mean_absolute_difference_as_percent_of_the_mean_size": 2.2, "mean_absolute_difference_in_changes_between_members_as_percent_of_their_mean_size": 6.0}, "CCSD(T) against ωB97M-V": {"on_each_member's_sign": {"agree": 4, "disagree": 0}, "on_each_pair's_order": {"agree": 6, "disagree": 0}, "mean_difference": 3.67, "mean_absolute_difference_as_percent_of_the_mean_size": 1.8, "mean_absolute_difference_in_changes_between_members_as_percent_of_their_mean_size": 7.4}}}, {"quantity": "the length of the bond that breaks, in Å", "methods_and_checks": ["Relaxed in PBE0-D3(BJ), in the DFT code. On 33 measured gas-phase bond lengths, PBE0-D3(BJ) is off by a mean of 0.009 Å (0.5%), and passes the marks that were set beforehand."], "members": [{"member": "NbF (X = F)", "PBE0-D3(BJ)": 1.873}, {"member": "NbCl (X = Cl)", "PBE0-D3(BJ)": 2.289}, {"member": "NbBr (X = Br)", "PBE0-D3(BJ)": 2.437}, {"member": "NbI (X = I)", "PBE0-D3(BJ)": 2.643}]}]}